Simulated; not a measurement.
{"formula": "Ca4GdO(BO3)3", "space_group": "Cm", "property": "relaxed structure and ground state", "method": {"name": "optB88-vdW", "program": "VASP 6.6.1", "in_general": "The crystal is relaxed with density functional theory in VASP, a plane-wave PAW code, using optB88-vdW, a nonlocal van der Waals functional, with spin. DFT starts from a learned potential's guess (PET-MAD or PET-OMat) where that lies near the starting structure, and from the starting structure too where the guess goes far. A few collinear magnetic orders are tried wherever a moment survives, and the relaxation keeps the starting symmetry unless such an order lowers it. All this is at 0 K, for perfectly ordered crystals, without zero-point energy, spin–orbit coupling or a Hubbard U. VASP gives the energies, forces and stresses, and our own optimiser moves the atoms and the cell, with the stress corrected for the finite cutoff."}, "caution": "Some of these results are doubtful; see the notes after them.", "values": {"volume_Å3_per_atom": 12.56, "density_g_per_cm3": 3.74, "formation_energy_eV_per_atom": -3.258, "band_gap_eV": 3.26, "least_direct_gap_eV": 3.26, "magnetic_order": "ferromagnetic", "net_spin_moment_μB_per_formula_unit": 7.0, "largest_atomic_spin_moment_μB": 6.78}, "structure": {"cell": {"a": 8.088, "b": 16.057, "c": 3.55, "beta": 101.14}, "sites": [["Ca", "4b", 0, 0.1127, 0], ["Ca", "4b", 0.123, 0.3173, 0.3283], ["Gd", "2a", 0.3594, 0, 0.6721], ["B", "2a", 0.7341, 0, 0.3731], ["B", "4b", 0.3094, 0.1946, 0.7549], ["O", "2a", 0.1842, 0, 0.0915], ["O", "2a", 0.5593, 0, 0.2738], ["O", "4b", 0.1514, 0.1722, 0.5567], ["O", "4b", 0.32, 0.4251, 0.4222], ["O", "4b", 0.3282, 0.2692, 0.9516], ["O", "4b", 0.4477, 0.1429, 0.7521]], "relaxed_in": "optB88-vdW", "starting_structure": "a measured one from the Crystallography Open Database", "before_relaxation": {"space_group": "Cm", "cell": {"a": 8.078, "b": 15.981, "c": 3.552, "beta": 101.26}, "sites": [["Ca", "4b", 0, 0.1127, 0], ["Ca", "4b", 0.1203, 0.3184, 0.3258], ["Gd", "2a", 0.3585, 0, 0.6737], ["B", "2a", 0.7347, 0, 0.3748], ["B", "4b", 0.3076, 0.1944, 0.7556], ["O", "2a", 0.1844, 0, 0.0949], ["O", "2a", 0.5609, 0, 0.2824], ["O", "4b", 0.151, 0.1724, 0.5591], ["O", "4b", 0.3196, 0.4254, 0.4227], ["O", "4b", 0.3275, 0.2684, 0.951], ["O", "4b", 0.4447, 0.143, 0.7518]]}}, "measured": ["Measured at an unlisted temperature: a = 8.078 Å, b = 15.981 Å, c = 3.552 Å and β = 101.26° (Mougel et al., Journal of Materials Chemistry, 1998; COD 7209446). The relaxed volume is 0.6% larger. In the measured cell, the relaxed fractional coordinates put every atom within 0.04 Å of its measured place."], "notes_on_the_results": {"notes": ["Relaxed Ca₄GdO(BO₃)₃: space group Cm, 18 atoms in the primitive cell, 12.56 Å³ per atom, 3.74 g/cm³", "Neighbours: Ca1 has 6 O at 2.32 to 2.37 Å [CaO₆ octahedron, angles 80 to 101°]. Ca2 has 7 O at 2.33 to 2.86 Å [1 more O at 2.98 Å]. Gd has 6 O at 2.25 to 2.42 Å [GdO₆ octahedron, angles 76 to 104°; 2 more O at 3.22 Å]. B1 and B2 have 3 O at 1.38 to 1.39 Å. O1 has 2 Gd at 2.25 and 2.26 Å and 2 Ca at 2.33 Å. O2 has 1 B at 1.39 Å and 2 Gd at 2.34 and 2.42 Å. O3 and O4 have 1 B at 1.38 Å and 3 Ca at 2.32 to 2.46 Å. O5 has 1 B at 1.38 Å and 4 Ca at 2.34 to 2.86 Å. O6 has 1 B at 1.39 Å, 2 Ca at 2.34 and 2.35 Å and 1 Gd at 2.40 Å. The shortest Ca–B distance is 2.75 Å, Ca–Ca 3.55 Å, Gd–Gd 3.55 Å and Ca–Gd 3.79 Å.", "Formation energy: −3.258 eV per atom, from fcc Ca (space group Fm-3m), hcp Gd (space group P6_3/mmc, antiferromagnetic in optB88-vdW, unlike the real metal), α-rhombohedral B (space group R-3m) and O₂ molecules.", "Magnetism: undecided, since the lowest states are too close to rank with confidence. One has opposed spins and no net moment, and the results here are for another, which is ferromagnetic, with a net moment of 7.00 μB per formula unit (μ₀M = 0.361 T). The moments within atomic spheres, whose radii are about 0.4 of each atom's shortest bond and so grow with it, are Gd 6.78 μB.", "No state is clearly lower than this one, of those found from seven collinear starts. On the structure relaxed from parallel spins, rougher runs with fewer k-points give the states these energies in meV per Gd, by the share of Gd–Gd pairs that are opposed: half at 3.55 Å, all at 8.09 Å and half at 8.99 Å, −8.3; all at 3.55 Å, all at 8.09 Å and half at 8.99 Å, −4.5; all at 3.55 Å, none at 8.09 Å and none at 8.99 Å, −3.9; none at 3.55 Å, all at 8.09 Å and half at 8.99 Å, −2.5; parallel, 0. With the full k-points, and relaxed only where that promised a gain, the best other state lies 3.7 meV per Gd lower. That is within these runs' error, and here parallel spins are shown. The list leaves out further states, from −2.1 up.", "By our own fit to the orders' energies, the couplings compete. So a non-collinear order, which this search leaves out, is likely to be lower.", "Band gap (optB88-vdW): 3.26 eV, direct, at Γ. Both edges belong to the minority spin."]}, "run_times": {"this_calculation": ["VASP, optB88-vdW single point, 16 runs (spin-polarised): from 58 s (18 atoms, 20 k-points, light settings) to 43 min (72 atoms, 20 k-points) on 32 vCPUs, summing to 2.2 h.", "The learned potential PET-OMat, finite-difference Hessian to precondition DFT's relaxation (18 atoms): 13 s on 4 vCPUs (AMD EPYC).", "VASP, optB88-vdW relaxation (18 atoms, 20 k-points, spin-polarised, 3 steps): 3.4 min on 32 vCPUs (Intel Xeon).", "VASP, optB88-vdW single point with band energies (18 atoms, 80 k-points, bands at 99 k-points, spin-polarised): 7.2 min on 32 vCPUs (Intel Xeon).", "Together these used 75 vCPU-hours."]}}